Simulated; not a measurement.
{"formula": "SrLaAu4", "space_group": "Immm", "property": "relaxed structure and formation energy", "method": {"name": "r²SCAN", "program": "dft", "known_error": "On alloys and other crystals with few anions or none in our tests, it missed measured formation enthalpies by 0.05 eV per atom and volumes by 1.5% on average. Its competing phases and elements may have used any of our builds. Put on one zero, their energies agreed within 0.13 meV per atom in nine of ten, but about one magnetic run in fifty ended in another state."}, "notes": ["A learned potential took the relaxation's first steps, and DFT finished it. No distortion of lower symmetry was looked for, except any that an order of spins or orbitals brings, so the crystal may be unstable against one.", "The values with spin–orbit coupling rest on a further run, with no atom moved. All the others leave it out.", "The hull is built from a list of measured and predicted phases of these elements, in the same method. Most of those were relaxed by a learned potential and then loosely by DFT, which in a few left the potential's cell as it was.", "In our tests the cohesive energies of 22 transition metals missed by 0.4 eV per atom on average, and a compound carries its elements' errors in proportion.", "The states at the Fermi level are averaged over about 0.1 eV.", "The formation energy is relative to fcc Sr (ferromagnetic in r²SCAN, unlike the real metal; the moments lower that metal by about 8 meV per Sr atom), double hcp La and fcc Au.", "Our list of phases has no other structure of this formula, so none was compared."], "values": {"formation_energy_eV_per_atom": -0.832, "energy_above_hull_meV_per_atom": 7, "cohesive_energy_eV_per_atom": 4.07, "band_gap_eV": 0.0, "states_at_fermi_level_per_eV_per_atom": 0.64, "unenhanced_sommerfeld_coefficient_mJ_per_K2_per_mol_of_atoms": 1.51, "density_g_per_cm3": 11.28, "volume_Å3_per_atom": 24.9, "magnetic_order": "none", "formation_energy_with_spin_orbit_eV_per_atom": -0.835, "band_gap_with_spin_orbit_eV": 0.0, "states_at_fermi_level_with_spin_orbit_per_eV_per_atom": 0.62, "dimensions_of_bonding": 3, "is_polar": false, "nearest_neighbours_Å": {"Au–Au": 2.75, "La–Au": 3.25, "Sr–Au": 3.3}, "neighbours": {"Sr": "12 Au (4 at 3.30 and 8 at 3.40 Å) and 2 La at 3.83 Å", "La": "12 Au (8 at 3.25 and 4 at 3.45 Å) and 2 Sr at 3.83 Å", "Au": "4 Au (2 at 2.75, 1 at 2.76 and 1 at 3.57 Å), 3 La (2 at 3.25 and 1 at 3.45 Å) and 3 Sr (1 at 3.30 and 2 at 3.40 Å)"}, "lowest_mixture_of_other_formulas": [{"formula": "SrAu2", "space_group": "Imma", "share_of_atoms": 0.5, "formation_energy_eV_per_atom": -0.793, "structure_is_from": "the Materials Project"}, {"formula": "LaAu2", "space_group": "P6/mmm", "share_of_atoms": 0.5, "formation_energy_eV_per_atom": -0.885, "structure_is_by_analogy": true}], "energy_above_that_mixture_meV_per_atom": 7}, "structure": {"cell": {"a": 4.693, "b": 7.656, "c": 8.314}, "sites": [["Sr", "2a", 0, 0, 0], ["La", "2d", 0.5, 0, 0.5], ["Au", "8l", 0, 0.2329, 0.3343]], "relaxed_in": "r²SCAN", "before_relaxation": {"source": "a calculated one from the Alexandria database", "space_group": "Immm", "cell": {"a": 4.702, "b": 7.674, "c": 8.474}, "sites": [["Sr", "2a", 0, 0, 0], ["La", "2d", 0.5, 0, 0.5], ["Au", "8l", 0, 0.2292, 0.3354]]}}, "notes_on_the_results": {"notes": ["The relaxed crystal is itself among the listed phases, one from Alexandria.", "No lower state came from starting with parallel or opposed spins."]}, "run_times": {"relaxation_and_ground_state": ["The learned potential PET-MAD, first guess at the structure, which DFT may not use (6 atoms): 9 s on 4 vCPUs (AMD EPYC).", "r²SCAN single point, 7 runs: from 8 s (6 atoms, 256 k-points, light settings) to 31 s (12 atoms, 128 k-points, spin-polarised, light settings) on 4 vCPUs (AMD EPYC), summing to 1.9 min.", "r²SCAN single point, 2 runs (12 atoms, 128 k-points, spin-polarised, light settings): 14 to 15 s each on 16 vCPUs (AMD EPYC).", "r²SCAN relaxation (6 atoms, 288 k-points, 7 steps): 28 s on 4 vCPUs (AMD EPYC).", "r²SCAN single point with band energies (6 atoms, 320 k-points, bands at 231 k-points): 10 s on 16 vCPUs (AMD EPYC).", "r²SCAN single point with density of states (6 atoms, 144 k-points, 1,152-point k-mesh for the density of states): 16 s on 4 vCPUs (AMD EPYC).", "r²SCAN+SOC single point with density of states (6 atoms, 144 k-points, 1,152-point k-mesh for the density of states): 20 s on 16 vCPUs (AMD EPYC).", "Together these used 27 vCPU-minutes."]}}